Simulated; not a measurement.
{"formula": "Ba3Ga2ZrO8", "space_group": "P-3m1", "property": "surface energy and band edges", "of": {"face": "(0 1 -1 2)", "termination": "O (out of BaO2), with BaO at 1.08 Å and Ga at 1.42 Å beneath it as cut"}, "method": {"name": "r²SCAN on a slab, with HSE06 for the band edges that are marked so", "program": "dft", "known_error": "In our tests on ten faces, ionisation energies were on average 0.4 eV off in HSE06 and 0.8 in r²SCAN, and up to 1.1 and 1.7 too low (MgO), and seven faces' affinities 0.3 and 0.4 eV off on average, and up to 0.9 and 1.2; the surface energy is untested."}, "notes": ["The band edges are the crystal's own, and leave out the face's states in the gap.", "The cut isn't flat, but goes round some atoms.", "The cut breaks 27.3 Ba–O (2.40 to 3.37 Å) and 2.7 Zr–O (2.09 Å) bonds per nm², for the two new faces together.", "The slab is bare and stoichiometric. A learned potential (PET-OMat) chose its cut and starting positions, from which r²SCAN relaxed it, with its middle held. A reconstruction may have been missed.", "The remaining notes are on the crystal's structure and ground state.", "The gap in r²SCAN is typically 20 to 30% too narrow, by our tests."], "caution": "Some of these results are doubtful; see the notes after them.", "structure": {"cell": {"a": 5.83, "c": 7.465}, "sites": [["Ba", "1a", 0, 0, 0], ["Ba", "2d", "1/3", "2/3", 0.3352], ["Ga", "2d", "1/3", "2/3", 0.7774], ["Zr", "1b", 0, 0, 0.5], ["O", "2d", "1/3", "2/3", 0.0143], ["O", "6i", 0.1661, 0.8339, 0.6682]], "relaxed_in": "r²SCAN", "starting_structure": "a calculated one from the Alexandria database", "slab": {"atoms": 84, "thickness_A": 18.0, "surface_cell": {"a": 5.83, "b": 12.56, "gamma": 90.0}}}, "values": {"surface_energy_J_per_m2": 0.94, "ionisation_energy_eV": 5.47, "electron_affinity_eV": 0.98, "ionisation_energy_hse06_eV": 6.15, "electron_affinity_hse06_eV": 0.73, "gap_at_face_eV": 3.33, "filled_surface_states_above_valence_top_eV": 0.58, "empty_surface_states_below_conduction_bottom_eV": 0.58, "tensile_surface_stress_averaged_over_directions_N_per_m": 1.4, "outer_atoms_move_out_from_slab_middle_A": {"O": -0.78}}, "ground_state": {"method": "r²SCAN", "program": "dft", "energy_above_hull_meV_per_atom": 44, "magnetic_order": "none"}, "notes_on_the_results": {"notes": ["Relaxed in a learned potential, the crystal itself gains a little by distorting, which may have lowered this surface energy by up to 0.08 J/m².", "The surface stress isn't converged with thickness: a thinner slab gives 1.8 N/m."]}, "run_times": {"this_property": ["The learned potential PET-OMat, first guess at the structure, which DFT may not use (14 atoms): 15 s on 4 vCPUs (AMD EPYC).", "The learned potential PET-OMat, screening and relaxations of candidate slabs, 3 runs (at most 128 atoms): from 97 s (1 face) to 10 min (12 faces) on 16 vCPUs (AMD EPYC), summing to 16 min.", "r²SCAN relaxation in a fixed cell, 6 runs (cell with vacuum): from 18 s (42 atoms, 9 k-points, 6 steps) to 2.1 min (112 atoms, 4 k-points, 8 steps) on 16 vCPUs (Intel Xeon), summing to 6.1 min.", "r²SCAN single point, 7 runs (cell with vacuum): from 12 s (42 atoms, 12 k-points) to 1.9 min (112 atoms, 6 k-points) on 16 vCPUs (Intel Xeon), summing to 5.9 min.", "r²SCAN single point, 5 runs: from 17 s (14 atoms, 66 k-points) to 42 s (56 atoms, 3 k-points, cell with vacuum) on 4 vCPUs (Intel Xeon), summing to 2.1 min.", "r²SCAN single point with band energies, 3 runs (cell with vacuum): from 92 s (56 atoms, 12 k-points, bands at 22 k-points) to 2.9 min (112 atoms, 6 k-points, bands at 14 k-points) on 16 vCPUs (Intel Xeon), summing to 6.8 min.", "r²SCAN single point with band energies (14 atoms, 36 k-points, bands at 1 k-point): 8 s on 4 vCPUs (Intel Xeon).", "HSE06 single point with band energies (14 atoms, 36 k-points, bands at 1 k-point): 27 s on 16 vCPUs (Intel Xeon).", "HSE06 single point, 3 runs (cell with vacuum): from 52 s (56 atoms, 3 k-points) to 3.1 min (70 atoms, 4 k-points) on 16 vCPUs (Intel Xeon), summing to 5.0 min.", "Together these used 11 vCPU-hours.", "These runs were for 3 cuts of its faces together."]}}